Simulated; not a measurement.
{"material": "amorphous SiO₂/largely crystalline HfO₂ with an oxide layer of 50% Ge and 50% Y", "family": "dipole layers between amorphous silica and largely crystalline hafnia", "design": {"dopant": "Y", "codopant": "Ge", "share": 50}, "added_cations_1e14_per_cm2": {"Ge": 3.63, "Y": 3.63}, "method": "Learned potentials made this structure. NEP89 quenched the two films, and PET-MAD relaxed them, and then, with every mass set to 25 u, melted the middle of the stack at 5000 K, held it at 3200 K for 4.5 ps, cooled it to 1400 K in 9 ps and then to 100 K, and relaxed it. r²SCAN at 500 eV (PAW, Γ point, dipole correction) then relaxed it for up to 12 steps, towards 0.12 eV/Å. Atoms tagged 0 stayed where the potentials put them, and those tagged 2 moved as one body. The undoped stacks' and crystalline oxides' values were calculated beforehand in the DFT code, with the same PAW files. A threshold shift is the vacuum step of a blank, which is the same stack with a layer of HfO₂, less this stack's.", "check_against_measurements": "This method missed its check: for six elements, differences between mean shifts were 0.32 V off, where 0.25 was allowed and predicting no change gives 0.44. That supports a large change's direction, and not its size. The other quantities are unchecked. No measured shift was compared for Ge. Measured with Y alone, in other stacks: −0.14 V for 0.1 nm of its oxide, and −0.22 V for 0.7 nm (Zheng et al., IEEE Transactions on Electron Devices, 2022).", "limits": "There is no silicon channel, gate metal or fixed charge, and the layer was put at the interface by hand. The potentials have no explicit long-range electrostatics. PET-MAD's energies favour large dipoles more than r²SCAN's do, so it probably exaggerates differences between layers. The slab's free faces can set its gap. The melt's height is fixed by an assumed volume for each oxide, which the added thickness mostly repeats.", "note": "This is one small glass. Its step scatters from glass to glass by 0.6 to 1.2 V, depending on the layer, so only the mean of many is a prediction. A state's shares are as the DFT code divides it among the atoms, and another division would give other shares.", "zero_of_the_shifts": "The blank only adds HfO₂ to HfO₂, which should shift nothing, yet its vacuum step lies 0.26 ± 0.05 V from that of the stack with no layer, for an unknown cause. So the zero of these shifts is unsure by about that much, and those from the blank were mostly more negative than the measured ones. This layer's mean shift is negative from the blank and positive from the stack with no layer, so the calculation doesn't show which way it moves a threshold.", "threshold_shift_of_all_cells_V": {"mean": -0.162, "standard_error": 0.073, "cells": 127, "mean_from_the_stack_with_no_layer": 0.098}, "r2SCAN": {"vacuum_step_hafnia_less_silica_eV": 0.592, "slab_gap_eV": 3.354, "highest_filled_state_shares": {"O": 0.96, "Si": 0.0, "Hf": 0.04, "Y": 0.0, "Ge": 0.0}, "lowest_empty_state_shares": {"O": 0.64, "Si": 0.26, "Hf": 0.02, "Y": 0.03, "Ge": 0.05}, "threshold_shift_V": -1.476, "largest_force_left_eV_per_angstrom": 0.104, "dopants": {"Ge": {"effective_coordination_number": 3.92, "oxygen_bond_angstrom": 1.764, "share_of_its_oxygens_on_Si": 0.14, "share_of_its_oxygens_on_Hf": 0.57}, "Y": {"effective_coordination_number": 5.15, "oxygen_bond_angstrom": 2.238, "share_of_its_oxygens_on_Si": 0.39, "share_of_its_oxygens_on_Hf": 0.56}}, "Si_O_Si_bridges": 42, "oxygens_on_one_Si": 11, "O_O_bonds": 0}, "structure_from_the_learned_potentials": {"cell_angstrom": [10.5, 10.5, 29.0], "elements": "O Si O O O O Si O O O Si O O Si O O Si Si Si O O Si O O O Si Si O Si O O O Si O O Si Si O O Si O Si O Si O O O O Si Si O O Si O O Si O O Si O O O O O O O Si O O O Si O O O Hf O O O O O Hf O O Hf O O Hf O O O Hf O O O Hf O O O Hf O Hf O O O O O O O O O O O Hf O O Hf Hf Hf O O Hf O O Hf Hf Hf Hf Hf Hf Hf O O O Hf Hf Hf O O O O O O Hf O O Y O O O O O O O O O Ge Y O Y Y O Ge O Ge Ge O", "tags": "0100100010110011011101001011001101001001100010000001001000010111011011111122122211121122122121122121112221121222221121222221212221111111211112121111111111111111111111", "positions_angstrom": [[7.891, 5.193, 6.285], [9.374, 1.778, 10.309], [6.822, 0.282, 8.015], [1.609, 0.13, 7.966], [1.89, 1.528, 10.238], [0.536, 1.276, 5.844], [8.693, 3.921, 6.949], [8.406, 7.182, 7.986], [3.467, 9.324, 12.034], [0.491, 7.145, 7.879], [9.055, 4.621, 10.09], [7.836, 1.802, 9.818], [2.058, 3.404, 5.335], [9.74, 7.282, 8.925], [9.839, 6.053, 9.991], [6.98, 8.857, 9.929], [4.563, 2.6, 8.224], [2.13, 9.39, 13.032], [2.482, 5.162, 11.559], [7.747, 4.795, 10.962], [5.439, 8.671, 7.718], [9.878, 9.413, 11.308], [3.94, 5.146, 5.196], [1.858, 6.798, 5.606], [2.448, 5.468, 9.889], [4.308, 0.776, 5.895], [9.267, 7.53, 16.426], [0.753, 9.201, 12.155], [6.03, 9.64, 8.869], [7.02, 7.79, 5.812], [6.064, 10.054, 12.084], [2.291, 1.462, 16.434], [7.302, 1.797, 8.281], [9.934, 8.658, 9.84], [4.41, 7.724, 5.451], [0.564, 7.515, 6.282], [6.985, 8.785, 11.577], [9.622, 7.086, 5.654], [4.414, 2.258, 5.146], [3.15, 2.287, 10.907], [8.534, 8.848, 12.046], [1.221, 1.483, 8.768], [6.127, 2.892, 8.322], [3.434, 6.524, 5.932], [9.56, 4.509, 14.233], [3.928, 3.719, 7.269], [5.436, 10.142, 5.538], [4.317, 1.161, 7.487], [8.194, 6.815, 6.406], [3.628, 3.622, 5.68], [8.135, 2.38, 6.997], [1.027, 5.274, 12.262], [0.884, 2.815, 6.264], [3.536, 6.479, 7.542], [10.136, 1.391, 8.941], [1.424, 10.497, 6.344], [8.848, 4.271, 8.51], [2.868, 0.084, 5.607], [5.616, 8.594, 6.102], [9.837, 3.286, 10.733], [0.703, 9.109, 6.025], [6.192, 7.5, 12.131], [2.806, 3.567, 11.783], [4.796, 10.2, 9.806], [10.112, 3.799, 6.176], [3.978, 2.871, 9.664], [3.702, 5.719, 8.923], [1.507, 2.741, 7.781], [3.698, 5.996, 12.166], [9.984, 0.759, 16.63], [4.606, 10.32, 11.429], [5.112, 5.573, 9.523], [6.312, 10.444, 20.2], [5.004, 6.93, 18.743], [10.091, 0.608, 22.324], [8.344, 9.992, 22.037], [6.003, 5.457, 13.891], [6.592, 9.67, 23.849], [8.342, 7.268, 21.845], [8.339, 2.018, 21.838], [1.528, 7.493, 19.816], [2.135, 0.312, 13.842], [10.093, 6.127, 16.692], [4.84, 8.522, 23.426], [0.192, 8.888, 18.882], [7.375, 3.336, 15.17], [1.34, 8.524, 23.43], [1.34, 4.745, 22.04], [3.955, 2.652, 14.491], [4.84, 9.992, 22.035], [8.34, 3.269, 23.424], [7.026, 8.03, 19.83], [8.341, 4.743, 22.038], [4.029, 1.639, 18.812], [8.555, 9.317, 19.459], [3.092, 1.977, 23.793], [3.095, 7.228, 23.802], [8.385, 7.869, 17.757], [6.591, 5.857, 22.329], [1.938, 5.234, 14.893], [5.415, 3.214, 15.769], [1.74, 6.441, 18.012], [4.838, 4.744, 22.038], [6.587, 7.229, 23.797], [6.59, 1.977, 23.792], [6.611, 5.282, 20.229], [10.484, 6.08, 20.078], [4.837, 7.269, 21.842], [2.061, 3.872, 18.327], [4.838, 2.018, 21.838], [10.087, 1.976, 23.796], [1.34, 9.993, 22.037], [3.09, 0.608, 22.323], [1.337, 7.271, 21.847], [9.907, 3.284, 17.165], [9.493, 1.666, 18.53], [8.342, 8.521, 23.428], [3.586, 5.57, 18.251], [3.089, 9.67, 23.85], [1.337, 2.021, 21.84], [4.839, 3.269, 23.424], [10.092, 9.668, 23.853], [10.088, 7.226, 23.806], [5.948, 0.956, 18.424], [10.09, 5.859, 22.332], [0.915, 10.052, 17.349], [1.339, 3.271, 23.426], [6.592, 0.606, 22.322], [3.089, 5.859, 22.33], [8.011, 3.816, 20.122], [8.52, 5.083, 18.652], [2.977, 5.971, 20.178], [0.986, 2.724, 14.177], [7.682, 5.419, 14.951], [5.049, 8.664, 20.031], [0.062, 4.885, 18.384], [6.59, 4.417, 23.851], [9.626, 0.442, 20.153], [5.12, 9.477, 18.027], [3.069, 8.807, 19.966], [4.541, 4.112, 17.271], [10.09, 4.416, 23.854], [7.008, 6.418, 18.526], [3.088, 4.417, 23.853], [3.874, 6.914, 16.369], [4.555, 7.3, 13.91], [7.39, 2.393, 18.924], [5.78, 1.517, 16.538], [7.984, 0.1, 18.134], [9.922, 3.306, 19.732], [4.086, 1.315, 11.762], [8.428, 7.281, 15.072], [2.587, 9.142, 16.795], [9.66, 0.558, 11.33], [10.459, 8.62, 16.143], [4.306, 8.682, 16.664], [5.888, 5.42, 11.594], [6.781, 5.674, 16.645], [1.623, 7.116, 15.86], [9.399, 2.455, 15.327], [5.053, 8.978, 15.149], [0.772, 4.535, 13.867], [1.174, 1.163, 18.669], [2.528, 2.189, 18.138], [2.465, 1.818, 14.709], [2.378, 8.119, 13.984]]}, "structure_after_r2SCAN": {"cell_angstrom": [10.5, 10.5, 29.0], "elements": "O Si O O O O Si O O O Si O O Si O O Si Si Si O O Si O O O Si Si O Si O O O Si O O Si Si O O Si O Si O Si O O O O Si Si O O Si O O Si O O Si O O O O O O O Si O O O Si O O O Hf O O O O O Hf O O Hf O O Hf O O O Hf O O O Hf O O O Hf O Hf O O O O O O O O O O O Hf O O Hf Hf Hf O O Hf O O Hf Hf Hf Hf Hf Hf Hf O O O Hf Hf Hf O O O O O O Hf O O Y O O O O O O O O O Ge Y O Y Y O Ge O Ge Ge O", "tags": "0100100010110011011101001011001101001001100010000001001000010111011011111122122211121122122121122121112221121222221121222221212221111111211112121111111111111111111111", "positions_angstrom": [[7.891, 5.193, 6.285], [9.363, 1.791, 10.291], [6.822, 0.282, 8.015], [1.609, 0.13, 7.966], [1.883, 1.497, 10.235], [0.536, 1.276, 5.844], [8.693, 3.921, 6.949], [8.406, 7.182, 7.986], [3.43, 9.337, 11.915], [0.491, 7.145, 7.879], [9.043, 4.632, 10.09], [7.827, 1.819, 9.81], [2.058, 3.404, 5.335], [9.74, 7.282, 8.925], [9.835, 6.061, 9.986], [6.964, 8.848, 9.926], [4.563, 2.6, 8.224], [2.093, 9.379, 12.899], [2.389, 5.143, 11.499], [7.718, 4.802, 10.92], [5.439, 8.671, 7.718], [9.823, 9.412, 11.251], [3.94, 5.146, 5.196], [1.858, 6.798, 5.606], [2.376, 5.415, 9.818], [4.308, 0.776, 5.895], [8.652, 7.533, 16.154], [0.727, 9.2, 12.006], [6.03, 9.64, 8.869], [7.02, 7.79, 5.812], [6.061, 10.058, 12.068], [1.859, 1.467, 16.203], [7.302, 1.797, 8.281], [9.875, 8.685, 9.773], [4.41, 7.724, 5.451], [0.564, 7.515, 6.282], [6.944, 8.757, 11.581], [9.622, 7.086, 5.654], [4.414, 2.258, 5.146], [3.135, 2.274, 10.907], [8.509, 8.826, 12.02], [1.221, 1.483, 8.768], [6.127, 2.892, 8.322], [3.434, 6.524, 5.932], [9.266, 4.393, 13.907], [3.928, 3.719, 7.269], [5.436, 10.142, 5.538], [4.317, 1.161, 7.487], [8.194, 6.815, 6.406], [3.628, 3.622, 5.68], [8.135, 2.38, 6.997], [0.912, 5.254, 12.142], [0.884, 2.815, 6.264], [3.536, 6.479, 7.542], [10.132, 1.412, 8.923], [1.424, 10.497, 6.344], [8.848, 4.271, 8.51], [2.868, 0.084, 5.607], [5.616, 8.594, 6.102], [9.822, 3.291, 10.729], [0.703, 9.109, 6.025], [6.129, 7.481, 12.091], [2.727, 3.557, 11.736], [4.808, 10.232, 9.786], [10.112, 3.799, 6.176], [3.947, 2.846, 9.647], [3.657, 5.685, 8.904], [1.507, 2.741, 7.781], [3.599, 5.994, 12.08], [9.502, 0.643, 16.399], [4.605, 10.329, 11.414], [5.07, 5.502, 9.473], [5.827, 10.355, 19.916], [4.417, 6.872, 18.459], [9.505, 0.523, 22.03], [7.758, 9.907, 21.743], [5.822, 5.283, 13.744], [6.006, 9.585, 23.554], [7.756, 7.183, 21.55], [7.753, 1.934, 21.543], [0.91, 7.407, 19.535], [2.078, 0.31, 13.669], [9.343, 6.015, 16.271], [4.254, 8.437, 23.132], [-0.406, 8.818, 18.657], [7.121, 3.233, 15.014], [0.754, 8.439, 23.135], [0.754, 4.66, 21.745], [3.641, 2.827, 14.369], [4.254, 9.908, 21.74], [7.754, 3.184, 23.129], [6.408, 7.927, 19.568], [7.755, 4.658, 21.743], [3.481, 1.568, 18.592], [7.871, 9.302, 19.219], [2.506, 1.892, 23.499], [2.509, 7.143, 23.508], [7.801, 7.802, 17.516], [6.005, 5.772, 22.034], [1.503, 5.144, 14.83], [5.124, 3.394, 15.661], [1.087, 6.389, 17.674], [4.252, 4.66, 21.744], [6.001, 7.144, 23.502], [6.004, 1.892, 23.497], [6.044, 5.204, 19.932], [9.895, 5.976, 19.783], [4.251, 7.184, 21.548], [1.493, 3.824, 18.053], [4.252, 1.934, 21.543], [9.501, 1.891, 23.502], [0.754, 9.909, 21.742], [2.504, 0.523, 22.028], [0.751, 7.186, 21.553], [9.43, 3.2, 16.855], [8.928, 1.594, 18.243], [7.756, 8.436, 23.134], [2.971, 5.515, 17.977], [2.503, 9.585, 23.555], [0.751, 1.936, 21.545], [4.253, 3.184, 23.129], [9.506, 9.583, 23.558], [9.502, 7.141, 23.511], [5.394, 0.936, 18.155], [9.504, 5.774, 22.037], [0.386, 9.953, 17.2], [0.753, 3.187, 23.131], [6.006, 0.521, 22.027], [2.503, 5.775, 22.036], [7.479, 3.76, 19.841], [7.947, 5.007, 18.341], [2.376, 5.907, 19.874], [0.729, 2.628, 13.884], [7.518, 5.275, 14.871], [4.458, 8.589, 19.774], [-0.518, 4.81, 18.065], [6.004, 4.333, 23.557], [9.046, 0.386, 19.851], [4.558, 9.462, 17.805], [2.472, 8.715, 19.625], [4.046, 4.073, 17.171], [9.504, 4.332, 23.559], [6.408, 6.33, 18.264], [2.502, 4.333, 23.559], [3.365, 6.882, 16.127], [4.402, 7.134, 13.943], [6.839, 2.33, 18.688], [5.318, 1.616, 16.329], [7.415, 0.053, 17.824], [9.373, 3.247, 19.417], [4.109, 1.334, 11.751], [7.722, 7.317, 14.847], [2.049, 9.095, 16.515], [9.596, 0.55, 11.289], [9.923, 8.525, 15.906], [3.774, 8.66, 16.449], [5.842, 5.414, 11.547], [6.222, 5.401, 16.381], [1.13, 7.119, 15.531], [9.07, 2.29, 15.02], [4.686, 8.94, 15.022], [0.495, 4.419, 13.671], [0.646, 1.112, 18.416], [2.002, 2.15, 17.904], [2.239, 1.847, 14.539], [2.222, 8.059, 13.795]]}, "run_times": ["melt and quench of 2 cells with the learned potential PET-MAD, 64 runs (166 atoms): 2,985 to 5,822 s each on 4 vCPUs (AMD EPYC, Intel Xeon).", "r²SCAN relaxation, 128 runs (166 atoms): 103 to 894 s each on 16 vCPUs (AMD EPYC, Intel Xeon).", "HSE06 single point, 4 runs (166 atoms): 470 to 863 s each on 16 vCPUs (AMD EPYC, Intel Xeon)."]}